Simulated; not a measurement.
{"formula": "Cu2Mn3TiS8", "space_group": "R-3m", "property": "Bader charges", "method": {"name": "r²SCAN, with Bader's analysis of the density", "program": "our DFT code", "known_error": "In our tests on over 100 crystals, our DFT code's and VASP's mean charges of an element differed by 0.01 e in the median, and by about 0.3 e at most, in perchlorates, where our DFT code's match a calculation with all the electrons."}, "notes": ["A Bader charge is not an oxidation state: in a salt it's usually smaller, and in an alloy it also counts how the atoms share the space.", "Our own script averages the atoms' charges, and gives any maximum of the density on a bond between two like atoms of a non-metal or metalloid to those atoms.", "Electrons between the atoms, as in an electride, count as an atom's unless the density has a maximum there.", "The remaining notes are on the crystal's structure and ground state.", "Without a U, r²SCAN can turn an insulating sulfide or selenide with moments into a metal, as r²SCAN did GaV₄S₈ in our tests, though most such metals had no gap in HSE06 either.", "r²SCAN can give a metal moments that are too large, or that the real one lacks, and can choose the wrong order."], "structure": {"cell": {"a": 7.067, "c": 17.031}, "sites": [["Cu", "6c", 0, 0, 0.376], ["Mn", "9d", 0.5, 0, 0.5], ["Ti", "3a", 0, 0, 0], ["S", "6c", 0, 0, 0.244], ["S", "18h", 0.1586, 0.8414, 0.0859]], "relaxed_in": "r²SCAN", "starting_structure": "a calculated one, made by putting other elements into a structure from the Materials Project or the Crystallography Open Database and relaxing it with the learned potential PET-OMat"}, "values": {"mean_charges_e": {"Cu": 0.63, "Mn": 1.34, "Ti": 1.85, "S": -0.89}, "mean_basin_volumes_Å3": {"Cu": 13.4, "Mn": 9.7, "Ti": 8.9, "S": 22.6}}, "ground_state": {"method": "r²SCAN", "program": "our DFT code", "energy_above_hull_meV_per_atom": 5, "magnetic_order": "ferromagnetic"}, "run_times": {"this_property": ["Our DFT code, r²SCAN single point with Bader charges (14 atoms, 7×7×7 k-mesh, spin-polarised): 31 s on 16 vCPUs (AMD EPYC)."]}}